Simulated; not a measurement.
{"formula": "KSrPS4", "space_group": "Pnma", "property": "surface energy and band edges", "of": {"face": "(2 1 0)", "termination": "K, with S at 0.17 Å beneath it as cut"}, "method": {"name": "r²SCAN+rVV10 on a slab, with HSE06 for the band edges that are marked so", "program": "dft", "known_error": "In our tests on ten faces, ionisation energies were on average 0.4 eV off in HSE06 and 0.8 in r²SCAN, and up to 1.1 and 1.7 too low (MgO), and seven faces' affinities 0.3 and 0.4 eV off on average, and up to 0.9 and 1.2; the surface energy is untested."}, "notes": ["The cut breaks 8.6 K–S (3.32 to 3.40 Å) and 5.7 Sr–S (3.03 to 3.42 Å) bonds per nm², for the two new faces together.", "The slab is bare and stoichiometric. A learned potential (PET-OMat) chose its cut and starting positions, from which r²SCAN+rVV10 relaxed it, with its middle held. A reconstruction may have been missed.", "The remaining notes are on the crystal's structure and ground state.", "The gap in r²SCAN+rVV10 is typically 20 to 30% too narrow, by our tests."], "structure": {"cell": {"a": 16.677, "b": 6.62, "c": 6.549}, "sites": [["K", "4c", 0.2117, 0.25, 0.0235], ["Sr", "4c", 0.4768, 0.25, 0.21], ["P", "4c", 0.4014, 0.25, 0.7214], ["S", "4c", 0.0222, 0.25, 0.8435], ["S", "4c", 0.3305, 0.25, 0.4696], ["S", "8d", 0.1224, 0.5028, 0.3981]], "relaxed_in": "r²SCAN+rVV10", "starting_structure": "a measured one from the Crystallography Open Database", "slab": {"atoms": 84, "thickness_A": 15.6, "surface_cell": {"a": 6.55, "b": 21.29, "gamma": 90.0}}}, "values": {"surface_energy_J_per_m2": 0.3, "ionisation_energy_eV": 5.24, "electron_affinity_eV": 2.26, "ionisation_energy_hse06_eV": 5.66, "electron_affinity_hse06_eV": 1.92, "gap_at_face_eV": 2.99, "tensile_surface_stress_averaged_over_directions_N_per_m": 0.1, "outer_atoms_move_out_from_slab_middle_A": {"K": -0.24}}, "ground_state": {"method": "r²SCAN+rVV10", "program": "dft", "energy_above_hull_meV_per_atom": 0, "magnetic_order": "none"}, "run_times": {"this_property": ["The learned potential PET-OMat, first guess at the structure, which DFT may not use (28 atoms): 8 s on 4 vCPUs (AMD EPYC).", "The learned potential PET-OMat, screening and relaxations of candidate slabs, 3 runs (at most 128 atoms): from 75 s (1 face) to 8.1 min (14 faces) on 16 vCPUs, summing to 11 min.", "r²SCAN+rVV10 relaxation in a fixed cell, 6 runs (cell with vacuum): from 19 s (28 atoms, 9 k-points, 5 steps) to 53 s (84 atoms, 3 k-points, 4 steps) on 16 vCPUs (Intel Xeon), summing to 3.5 min.", "r²SCAN+rVV10 single point, 10 runs: from 11 s (28 atoms, 32 k-points) to 45 s (84 atoms, 8 k-points, cell with vacuum) on 16 vCPUs (Intel Xeon), summing to 4.0 min.", "r²SCAN+rVV10 single point, 2 runs (28 atoms): 18 s (4 k-points, cell with vacuum) and 18 s (20 k-points) on 4 vCPUs (Intel Xeon).", "r²SCAN+rVV10 single point with band energies, 3 runs (cell with vacuum): from 81 s (56 atoms, 16 k-points, bands at 16 k-points) to 2.1 min (84 atoms, 8 k-points, bands at 14 k-points) on 16 vCPUs (Intel Xeon), summing to 5.0 min.", "r²SCAN+rVV10 single point with band energies, 2 runs (28 atoms, bands at 1 k-point): 15 s (18 k-points) and 17 s (12 k-points) on 4 vCPUs (Intel Xeon).", "HSE06 single point with band energies (28 atoms, 18 k-points, bands at 4 k-points): 30 s on 32 vCPUs (Intel Xeon).", "HSE06 single point, 3 runs (cell with vacuum): from 27 s (28 atoms, 4 k-points) to 72 s (56 atoms, 2 k-points) on 16 vCPUs (Intel Xeon), summing to 2.5 min.", "Together these used 7.2 vCPU-hours.", "These runs were for 3 cuts of its faces together."]}}